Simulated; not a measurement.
{"formula": "TaPtCu", "space_group": "P-6m2", "property": "plasma frequency and Fermi velocity", "method": {"name": "r²SCAN", "program": "The DFT code and BoltzTraP2 26.3.1", "known_error": "In our tests on 28 metals, its plasma frequencies missed the measured ones by 13% in the median and were mostly too high, most of all in the magnets Fe and FeSn, at 1.7 and 2.6 times the measured."}, "notes": ["BoltzTraP2 interpolated the bands from 351 irreducible k-points. The sums over the Fermi surface are at 300 K, without spin–orbit coupling. The plasma frequency is Drude's, unscreened. All electrons are taken to have one mean free path λ, which isn't calculated. Correlations that make electrons heavier are left out."], "values": {"plasma_frequency_eV": 6.09, "rms_fermi_velocity_1e5_m_per_s": 6.21, "resistivity_times_mean_free_path_1e-16_ohm_m2": 8.56, "lowest_plasma_frequency_eV": 5.46, "highest_plasma_frequency_eV": 7.19, "resistivity_times_mean_free_path_along_best_axis_1e-16_ohm_m2": 6.26, "resistivity_times_mean_free_path_along_worst_axis_1e-16_ohm_m2": 10.5}, "structure": {"cell": {"a": 4.338, "c": 2.72}, "sites": [["Ta", "1a", 0, 0, 0], ["Pt", "1d", "1/3", "2/3", 0.5], ["Cu", "1f", "2/3", "1/3", 0.5]], "relaxed_in": "r²SCAN", "starting_structure": "a calculated one from the Alexandria database"}, "ground_state": {"method": "r²SCAN", "program": "dft", "energy_above_hull_meV_per_atom": 50, "magnetic_order": "none"}, "notes_on_the_results": {"notes": ["The plasma frequency is 5.46 eV in the ab plane and 7.19 along c, with a root mean square of 6.09. On their own k-mesh, these sums have 0.54 states per eV and atom at the Fermi level.", "The resistivity times λ is 10.5 × 10⁻¹⁶ Ω m² in the ab plane and 6.26 along c, with a harmonic mean of 8.56."]}, "run_times": {"this_property": ["r²SCAN single point with band energies, 3 runs (3 atoms, 1,134 k-points): from 10 s (bands at 351 k-points) to 28 s (bands at 320 k-points) on 4 vCPUs (Intel Xeon), summing to 52 s.", "BoltzTraP2, band interpolation and Boltzmann transport, 2 runs (3 atoms, 3 bands): 11 s (144 irreducible k-points) and 11 s (351 irreducible k-points) on 4 vCPUs (AMD EPYC).", "Together these used 4.9 vCPU-minutes."]}}